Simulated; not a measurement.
{"material": "amorphous Si₇₇Y₂₃ oxide", "family": "silicate, aluminate and oxynitride glasses", "design": {"Al": 0, "Mg": 0, "Sr": 0, "La": 0, "Y": 23, "Sc": 0, "Ta": 0, "Ti": 0, "nitrogen": 0}, "nominal_atomic_percent": {"Si": 26.69, "Y": 7.97, "O": 65.34}, "method": "A learned potential (a NEP fitted to r²SCAN) cooled 16 melts of about 401 atoms from 4016 K at 7 K/ps in LAMMPS. Anions were kept from pairing in the melts, and any percentage of N in the name is of the anions. The densities and neighbours are the potential's, at 300 K, over the 16 that stayed amorphous. The mean coordination counts the anions around a cation, which lie within 2.1 Å of Si and 3 Å of Y. The neighbours are counted in the same way. The rest are means over small cells, which the potential quenched faster. r²SCAN in the DFT code relaxed the atoms without spin, in a cell whose volume the potential had set, and HSE06 was run on the result. A gap lies between a cell's highest filled and lowest empty levels at Γ, so tail and defect states count. The formation energy is from the elements' crystals and O₂ and N₂ molecules, with no correction. The quench is many orders of magnitude faster than any real melt's, and the glass has no hydrogen or pores, so a deposited film may be denser or lighter. This composition may crystallise or unmix when it is really melted.", "check_against_measurements": {"summary": "This method's density was compared with 56 measurements on bulk silicate, aluminate and oxynitride glasses, of which 23 were new after the potential's last refit. It was 4% low on average and 11% low at worst, in the only glass with Ta, and a change between two glasses was off by 3.7% (root mean square). Only one glass had Ti, and every one with nitrogen also had Mg, Sr, Sc, Y or La. The number density is the same quantity over the known mean mass, so it has the same errors. No deposited film was compared, and nor was any gap, formation energy or coordination number.", "properties": {"density": {"bar": "met", "least_change_taken_as_resolved": "8%"}, "number density": {"bar": "met", "least_change_taken_as_resolved": "8%"}}}, "density_g_per_cm3": {"mean": 2.847, "standard_error": 0.014}, "atoms_per_nm3": {"mean": 68.472, "standard_error": 0.345}, "mean_coordination": {"mean": 4.507, "standard_error": 0.01}, "formation_energy_ev_per_atom": {"mean": -3.083, "standard_error": 0.003}, "r2scan_gap_ev": {"mean": 4.904, "standard_error": 0.069}, "hse06_gap_ev": {"mean": 5.983, "standard_error": 0.074}, "each_glass_density_g_per_cm3": [3.001, 2.8, 2.826, 2.814, 2.844, 2.848, 2.867, 2.871, 2.88, 2.882, 2.913, 2.816, 2.758, 2.797, 2.847, 2.793], "neighbours": {"Si": {"O": {"number": 4.002, "distance_angstrom": 1.629}}, "Y": {"O": {"number": 6.195, "distance_angstrom": 2.358}}}, "small_cells": {"asked": 6, "relaxed": 6, "with_hse06": 6, "whose_relaxation_ended_early": 0, "with_crystalline_order": 0}, "run_times": ["a learned potential's quench at 7 K/ps in LAMMPS, 4 melts to a run, 4 runs (401 atoms): 3,022 to 4,786 s each on 4 vCPUs (AMD EPYC).", "a learned potential's quench of 6 small cells in LAMMPS (78 atoms): 164 s on 4 vCPUs (AMD EPYC).", "r²SCAN relaxation, 6 runs (78 atoms): 27 to 89 s each on 16 vCPUs (AMD EPYC, Intel Xeon).", "r²SCAN single point, 6 runs (78 atoms): 6 to 11 s each on 16 vCPUs (AMD EPYC, Intel Xeon).", "HSE06 single point, 6 runs (78 atoms): 12 to 35 s each on 16 vCPUs (AMD EPYC, Intel Xeon)."]}